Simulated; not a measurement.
{"formula": "RbCuPdF5", "space_group": "Imma", "property": "band gap and magnetic moments under pressure", "method": {"name": "r²SCAN, from cells of slightly less and more volume with the shape and atoms relaxed, at 0 K", "program": "dft", "known_error": "In our tests of r²SCAN on nine mostly stiff crystals without moments, the gap's dE/d ln V was on average 1.0 eV from the measured one and its dE/dP 7 meV per GPa, though a soft crystal's error per GPa can be many times that, and those tests say nothing of a magnet's slopes."}, "notes": ["The remaining notes are on the crystal's structure and ground state.", "r²SCAN can choose the wrong magnetic order, or give one to a crystal that really has none."], "caution": "Some of these results are doubtful; see the notes after them.", "structure": {"cell": {"a": 6.301, "b": 7.245, "c": 10.88}, "sites": [["Rb", "4e", 0, 0.25, 0.5807], ["Cu", "4a", 0, 0, 0], ["Pd", "4c", 0.25, 0.25, 0.25], ["F", "4e", 0, 0.25, 0.9446], ["F", "16j", 0.2444, 0.0584, 0.1208]], "relaxed_in": "r²SCAN", "starting_structure": "a calculated one from the Materials Cloud three-dimensional crystals database, as copied in the data set Massive Atomic Diversity"}, "values": {"gap_slope_with_pressure_meV_per_GPa": null, "gap_slope_with_log_volume_eV": null, "least_direct_gap_slope_with_log_volume_eV": null, "log_moment_slope_with_log_volume": null, "hydrostatic_bulk_modulus_GPa": null}, "ground_state": {"method": "r²SCAN", "program": "dft", "energy_above_hull_meV_per_atom": 16, "band_gap_eV": 0.06, "magnetic_order": "antiferromagnetic"}, "notes_on_the_results": {"notes": ["Under pressure the cell has a strain that costs next to nothing, so no slope is given.", "Its elastic constants didn't settle whether the structure is mechanically stable, and these results are for it with its symmetry kept.", "The remaining notes are on the crystal's structure and ground state.", "Without a U, the gap in r²SCAN of a compound with moments on an open d shell can be several times too narrow."]}, "run_times": {"this_property": ["r²SCAN relaxation in a fixed cell, 5 runs (32 atoms, 196 k-points, spin-polarised): from 2.3 min (3 steps) to 9.0 min (15 steps) on 16 vCPUs (AMD EPYC), summing to 22 min."]}}